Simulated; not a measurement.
{"formula": "Na6TlF12", "space_group": "R-3", "property": "refractive index and optical absorption", "method": {"name": "r²SCAN by independent particles, moved to HSE06's gap, without excitons, local fields, phonons or spin–orbit coupling", "program": "dft", "known_error": "We have no test on magnets, and in our tests on 54 other crystals with direct gaps over 1.2 eV, it missed the refractive index measured below the gap by 3% on average."}, "notes": ["The onsets share the error of HSE06's gap. We have no test on such magnets, and in our tests on 44 magnetic insulators of 3d metals HSE06 missed the measured gap by 0.7 eV on average.", "Coordinates of k are in the reciprocal axes of the conventional cell.", "The remaining notes are on the crystal's structure and ground state.", "Where the moments lie on non-metals, the gap in r²SCAN can be far narrower than a hybrid functional's.", "r²SCAN can choose the wrong magnetic order, or give one to a crystal that really has none."], "caution": "Some of these results are doubtful; see the notes after them.", "values": {"refractive_index_at_long_wavelengths": 1.47, "electronic_permittivity": 2.15, "refractive_index_at_589_nm": 1.5, "refractive_index_at_589_nm_by_polarisation": {"across c": 1.52, "along c": 1.46}, "birefringence_at_long_wavelengths": 0.055, "birefringence_at_589_nm": 0.06, "abbe_number": 16, "onset_of_direct_absorption_at_1_per_μm_eV": 3.62, "onset_above_band_gap_eV": 0.85, "onset_of_direct_absorption_at_10_per_μm_eV": 4.01, "direct_absorption_at_589_nm_per_μm": 0, "efficiency_of_an_ideal_solar_cell_0.5_μm_thick_by_direct_absorption_percent": 1.5}, "structure": {"cell": {"a": 10.139, "c": 9.113}, "sites": [["Na", "18f", 0.0582, 0.4733, 0.3205], ["Tl", "3a", 0, 0, 0], ["F", "18f", 0.0408, 0.2057, 0.8889], ["F", "18f", 0.0823, 0.2466, 0.3871]], "relaxed_in": "r²SCAN", "starting_structure": "a calculated one from the Alexandria database"}, "ground_state": {"method": "r²SCAN", "program": "dft", "energy_above_hull_meV_per_atom": 35, "magnetic_order": "ferromagnetic"}, "notes_on_the_results": {"notes": ["Every transition is moved up by 1.67 eV, which makes the least direct gap 2.77 eV, as in HSE06. That is also its band gap.", "The transition across r²SCAN's least direct gap, at the zone-boundary point k = (0, 1, 0.5), is forbidden or nearly so: its Kane energy 2|p|²/m is under 0.01 eV. No transition at that point up to 3.0 eV higher has a mean Kane energy of 1 eV.", "Direct absorption that is under 1 per μm, but can still matter in a thick piece, begins at the least direct gap of 2.77 eV.", "The polarisations' onsets lie close together: their spread, from where one reaches 1 per μm to where all do, is 0.07 eV.", "Up to 10 eV, the mean ε₂, smoothed by 0.1 eV, has peaks of 0.85 at 4.1 eV, 3.2 at 5.0 eV, 1.1 at 7.7 eV and 1.1 at 9.2 eV.", "Sunlight (AM1.5G) offers 3.3 mA/cm² above the band gap of 2.77 eV, of which a film 500 nm thick on a mirror, with no reflection at its front, absorbs 0.7. With only the radiative loss of a perfect absorber with that gap, a film's efficiency would be 1.5%. That is as uncertain as the absorption near the edge.", "The shift exceeds the gap that it corrects, so the strength of the absorption near the edge is uncertain. Where that absorption is strong, the index is uncertain too, even at long wavelengths. In a magnet one shift for all transitions is crude, and those within an ion's own shell, which colour many such crystals, are missing. If p, d or f levels of Tl form a band edge, spin–orbit coupling mixes them, which can brighten a weak or forbidden transition, though not one that parity forbids."]}, "run_times": {"this_property": ["HSE06 single point with band energies (19 atoms, 28 k-points, bands at 3 k-points, spin-polarised): 39 s on 16 vCPUs (Intel Xeon).", "r²SCAN single point with independent-particle optics (19 atoms, 160 k-points, 135 bands, k·p interpolation between the k-points, spin-polarised): 42 s on 16 vCPUs (Intel Xeon).", "r²SCAN single point with independent-particle optics (19 atoms, 160 k-points, 1 k-point for the optics, 25 empty bands, spin-polarised): 21 s on 16 vCPUs (Intel Xeon).", "Together these used 27 vCPU-minutes."]}}